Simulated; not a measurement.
{"material": "amorphous Si₉Te₆₂Se₂₉", "nominal_atomic_percent": {"Se": 29.0, "Si": 9.0, "Te": 62.0}, "how_its_cells_were_made": "A learned potential (a NEP) cooled 6 melts of about 100 atoms (starting temperature 1200 K) at 0.7 K/ps, under 0.3 GPa, and another, PET-MAD, annealed them. VASP, in r²SCAN+rVV10 without spin, then relaxed each glass's atoms and volume at 0 K. The melts were cooled under a load, which was chosen to bring six trial glasses near their measured densities. So fast a quench leaves more disorder than a real glass has, and the composition may really crystallise or unmix.", "cells": 6, "density": {"method": "The volume that VASP's r²SCAN+rVV10 gave after the learned potential's quench.", "known_error": "It was about 4% under the measured density in 32 chalcogenide glasses and films.", "g_per_cm3": 5.1}, "thermal_conductivity": {"method": "Calculated by the harmonic theory of Allen and Feldman, in r²SCAN+rVV10 without spin, by our plane-wave PAW DFT code. That relaxed each cell's atoms again at its volume, to 0.003 eV/Å, and found its force constants by perturbation theory, at 300 eV and Γ. They were interpolated to 4×4×4 wavevectors, with the long-ranged forces of the Born charges. Those forces are left out in cells 1, 2, 3, 4 and 5, where the filled and empty levels at that k-point, which may be a defect's, lie within 0.5 eV, and the levels there are smeared by 0.05 eV. A mode's diffusivity sums its couplings to the others by the heat flux, and we gave that sum's delta function a Gaussian's standard deviation of 0.29 to 0.3 meV, which is four spacings of the lower half of the modes. The modes have Bose–Einstein statistics, and the structure is frozen at every temperature. Anharmonicity, the long free paths of sound waves, any electrons' heat and a film's interfaces are left out.", "known_error": "It usually reads low, and it failed its check on changes. For about 35 chalcogenide glasses and films at room temperature, it gave a median of about 0.75 of the measured value, and 0.6 to 1.15 for eight in ten. Most bulk selenides read about 0.7, as did Ge₂Sb₂Te₅, the best-measured film, while one laboratory's films and two Te-rich glasses mostly read high. It followed the changes among bulk Ge–Ga–Se glasses, but among like tellurides it did worse than assuming none. Other temperatures are unchecked, and many such glasses soften or crystallise below 600 K.", "numerical_tests": "In tests on about ten chalcogenide cells, another k-point moved the value at 300 K by up to 4%, and the recommended 500 eV by about 1% at most. Leaving out the Born charges' forces lowered it by 2 to 6%. VASP's force constants, with our own sum, gave 7% more in one cell. Twice the atoms moved GeSe₂'s by −1 ± 3%.", "at_300_k_w_per_m_k": 0.129, "its_standard_error_over_the_cells": 0.003, "by_cell_at_300_k_w_per_m_k": {"1": 0.127, "2": 0.118, "3": 0.128, "4": 0.127, "5": 0.135, "6": 0.142}, "thermal_diffusivity_at_300_k_mm2_per_s": 0.111, "by_temperature_w_per_m_k": {"100 K": 0.122, "150 K": 0.126, "200 K": 0.128, "250 K": 0.129, "300 K": 0.129, "400 K": 0.13, "500 K": 0.13, "600 K": 0.13}}, "minimum_thermal_conductivity": {"method": "Cahill and Pohl's formula, for comparison, with the speeds of sound from Voigt's averages of VASP's r²SCAN+rVV10 elastic constants. For those a learned potential proposed how the ions follow a strain.", "known_error": "It reads high. For about 35 chalcogenides, the value at 300 K was a median 1.3 times the measured one, and 1.1 to 2.1 for eight in ten. Such cells' Young's moduli average about 14% under the measured ones, so the speeds are probably a little low.", "longitudinal_and_transverse_speeds_km_per_s": [2.18, 1.17], "at_300_k_w_per_m_k": 0.24, "at_high_temperature_w_per_m_k": 0.24}, "thermodynamics": {"method": "Our harmonic sums over the same r²SCAN+rVV10 modes of our DFT code, at constant volume.", "known_error": "They weren't checked against measurements. They leave out anharmonicity, expansion, the glass transition and the configurational entropy.", "heat_capacity_j_per_g_k": {"100 K": 0.183, "150 K": 0.206, "200 K": 0.217, "250 K": 0.224, "300 K": 0.228, "400 K": 0.232, "500 K": 0.234, "600 K": 0.236}, "vibrational_entropy_at_300_k_j_per_k_and_mole_of_atoms": 46.7, "zero_point_energy_mev_per_atom": 22.9}, "vibrations": {"method": "Our sums over the same harmonic r²SCAN+rVV10 modes and Allen–Feldman diffusivities of our DFT code, with the cells pooled. A participation ratio is 1 where all atoms share a mode's energy equally.", "known_error": "They weren't checked against measurements. In four cells of various glasses, VASP's wavenumbers agreed within about 5 cm⁻¹ (root mean square). So small a cell describes the lowest band poorly, and overstates a localised mode's participation ratio.", "columns": ["per cent of the modes", "their mean diffusivity in mm²/s", "per cent of the conductivity at 300 K", "their mean participation ratio at Γ", "per cent of the infrared intensity at Γ, by the Born charges of cell 6"], "by_wavenumber_per_cm": {"0 to 50": [23.7, 0.259, 57.6, 0.44, 7.0], "50 to 100": [31.5, 0.115, 33.8, 0.37, 21.0], "100 to 150": [16.3, 0.04, 6.0, 0.18, 14.2], "150 to 200": [14.2, 0.017, 2.1, 0.1, 13.1], "200 to 250": [5.1, 0.003, 0.1, 0.05, 1.2], "250 to 300": [0.1, 0.0, 0.0, 0.02, 0.0], "300 to 350": [1.3, 0.001, 0.0, 0.03, 3.7], "350 to 400": [2.7, 0.007, 0.1, 0.05, 24.4], "400 to 450": [3.1, 0.005, 0.1, 0.05, 10.8], "450 to 500": [1.9, 0.005, 0.1, 0.04, 4.7]}}, "run_times": ["r²SCAN+rVV10 relaxation, perturbation theory and Allen–Feldman sums in our DFT code, 5 runs (100 atoms): 2,606 to 3,321 s each on 16 vCPUs (AMD EPYC).", "r²SCAN+rVV10 relaxation, perturbation theory with a field and Allen–Feldman sums in our DFT code (100 atoms): 3,181 s on 16 vCPUs (AMD EPYC)."]}